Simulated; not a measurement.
{"formula": "Zr2IrGa2", "space_group": "P4/mnc", "property": "electric field gradients and quadrupole couplings", "method": {"name": "r²SCAN", "program": "dft", "known_error": "These runs use's own PAW data, which differ from the ground state's."}, "notes": ["The gradients are for atoms at rest. Vzz is the tensor's principal value of largest size. A coupling is the size of eQVzz/h, for the isotope's tabulated quadrupole moment Q (Stone, IAEA, INDC(NDS)-0833, 2021).", "Spin–orbit coupling is left out, which can move the gradients at and beside Ir. In our tests it moved some heavy elements' by next to nothing, and Bi's in Bi₂Se₃ by over half."], "caution": "Some of these results are doubtful; see the notes after them.", "structure": {"cell": {"a": 6.628, "c": 7.989}, "sites": [["Zr", "8h", 0.1705, 0.3251, 0], ["Ir", "4e", 0, 0, 0.2962], ["Ga", "8g", 0.1335, 0.6335, 0.25]], "relaxed_in": "r²SCAN", "starting_structure": "a calculated one from the Alexandria database"}, "values": {"sites": {"Zr": {"Vzz_1e21_V_per_m2": -7.47, "asymmetry": 0.3, "isotope": "91Zr", "quadrupole_coupling_size_MHz": 31.8, "highest_NQR_line_MHz": 9.37}, "Ir": {"Vzz_1e21_V_per_m2": 5.59, "asymmetry": 0.0, "Vzz_axis": "along c", "isotope": "191Ir", "quadrupole_coupling_size_MHz": 110, "highest_NQR_line_MHz": 55.2}, "Ga": {"Vzz_1e21_V_per_m2": 1.96, "asymmetry": 0.41, "isotope": "69Ga", "quadrupole_coupling_size_MHz": 8.12, "highest_NQR_line_MHz": 4.17}}}, "ground_state": {"method": "r²SCAN", "program": "dft", "energy_above_hull_meV_per_atom": 17, "magnetic_order": "none"}, "notes_on_the_results": {"notes": ["By Löwdin's projections in the DFT code, Ir's d orbitals hold 7.94 electrons, and dxy + dx²−y² − (dxz + dyz)/2 − dz² is −0.13, with z along the axis of Vzz. These counts move charge from anions to cations, so they compare only between sites with like neighbours, and to about 0.03 electron. A positive imbalance makes Vzz more positive, but uneven p orbitals, which aren't counted, often outweigh it.", "The gradient at Ir is less sure than the known error says.", "At Zr and Ga, a coarser mesh of k-points may change the gradient by up to a quarter, or by 0.04 × 10²¹ V/m² where it is small."]}, "run_times": {"this_property": ["r²SCAN single point with electric field gradients (20 atoms, 588 k-points): 88 s on 4 vCPUs (Intel Xeon).", "r²SCAN single point with electric field gradients on a coarser k-mesh as a check (20 atoms, 256 k-points): 73 s on 4 vCPUs (Intel Xeon).", "r²SCAN single point (20 atoms, 256 k-points): 17 s on 16 vCPUs (AMD EPYC).", "Together these used 15 vCPU-minutes."]}}